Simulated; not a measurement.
{"formula": "Rb3PuF6", "space_group": "C2", "property": "band gap", "method": {"name": "HSE06, without phonons or spin–orbit coupling", "program": "dft", "known_error": "We have no test on such magnets, and in our tests on four magnetic dioxides of actinides HSE06 missed the measured gap by 0.3 eV on average."}, "notes": ["The least direct gap is taken within one spin.", "Spin–orbit coupling, which is left out, splits a partly filled f shell, and may change this gap markedly.", "Coordinates of k are in the reciprocal axes of the conventional cell.", "The remaining notes are on the crystal's structure and ground state.", "A partly filled 5f shell has several states in r²SCAN, and a calculation can end in one that is up to 0.1 eV per atom above the lowest, with another gap and another ranking of the magnetic orders.", "r²SCAN puts the filled 5f levels of plutonium too high and the empty ones too low, so the real gap may be much wider than r²SCAN's, as it was by 1.5 to 2 eV in our tests of three dioxides.", "r²SCAN can choose the wrong magnetic order, or give one to a crystal that really has none."], "caution": "The crystal's structure or ground state is in some doubt; see the notes after the results.", "values": {"band_gap_eV": 3.36, "gap_type": "indirect, but nearly direct", "valence_top_at": "zone-boundary point k = (0, 0, 0.5)", "conduction_bottom_at": "Γ", "least_direct_gap_eV": 3.37, "least_direct_gap_at": "Γ", "band_gap_with_spin_orbit_eV": null}, "structure": {"cell": {"a": 11.649, "b": 6.765, "c": 6.818, "beta": 125.29}, "sites": [["Rb", "2a", 0, 0, 0], ["Rb", "4c", 0.2491, 0.9786, 0.7276], ["Pu", "2b", 0, 0.5045, 0.5], ["F", "4c", 0.0718, 0.2631, 0.3617], ["F", "4c", 0.0749, 0.7199, 0.3395], ["F", "4c", 0.2205, 0.5729, 0.8453]], "relaxed_in": "r²SCAN", "starting_structure": "a calculated one from the Alexandria database"}, "ground_state": {"method": "r²SCAN", "program": "dft", "energy_above_hull_meV_per_atom": 36, "band_gap_eV": 1.32, "band_gap_with_spin_orbit_eV": 1.02, "magnetic_order": "ferromagnetic", "kind_of_order_is_decided_in_this_method": false}, "notes_on_the_results": {"notes": ["Both edges belong to the majority spin.", "HSE06 with spin–orbit coupling isn't set up here for magnets. The change that the coupling makes in r²SCAN would leave a gap of 3.07 eV, but what it does to this partly filled shell there needn't hold in HSE06.", "The remaining notes are on the crystal's structure and ground state.", "Another structure of this formula, one from Alexandria in space group P2_1/c, lies 6 meV per atom below the crystal.", "The ground state's moments on plutonium are the spins alone, without the orbital moments that spin–orbit coupling brings. The real moments on plutonium, and their order, may be quite different, or they may vanish.", "The magnetic order is undecided, since the lowest states are too close to rank with confidence."]}, "run_times": {"this_property": ["HSE06 single point with band energies, 2 runs (10 atoms, 3×3×3 k-mesh, bands at 6 k-points, spin-polarised): 3.2 to 4.7 min each on 16 vCPUs (Intel Xeon).", "PBEsol+U single point, 3 runs (10 atoms, 16 k-points, spin-polarised): 10 to 43 s each on 4 vCPUs (Intel Xeon), summing to 85 s.", "PBEsol+U search for the lowest filling of the orbitals (10 atoms, 16 k-points, spin-polarised, light settings): 1.7 min on 4 vCPUs (Intel Xeon).", "Together these used 2.3 vCPU-hours."]}}